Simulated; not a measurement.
{"formula": "La2Pd4GeP3", "space_group": "P4mm", "property": "Bader charges", "method": {"name": "r²SCAN, with Bader's analysis of the density", "program": "our DFT code", "known_error": "In our tests on over 100 crystals, our DFT code's and VASP's mean charges of an element differed by 0.01 e in the median, and by about 0.3 e at most, in perchlorates, where our DFT code's match a calculation with all the electrons."}, "notes": ["Sites are numbered by element in the order of the structure's list, and are given only where an element's atoms differ by 0.05 e or more.", "A Bader charge is not an oxidation state: in a salt it's usually smaller, and in an alloy it also counts how the atoms share the space.", "Our own script averages the atoms' charges, and gives any maximum of the density on a bond between two like atoms of a non-metal or metalloid to those atoms.", "Electrons between the atoms, as in an electride, count as an atom's unless the density has a maximum there."], "structure": {"cell": {"a": 4.245, "c": 10.037}, "sites": [["La", "1a", 0, 0, 0], ["La", "1b", 0.5, 0.5, 0.4869], ["Pd", "2c", 0.5, 0, 0.2402], ["Pd", "2c", 0.5, 0, 0.7538], ["Ge", "1a", 0, 0, 0.6153], ["P", "1a", 0, 0, 0.3779], ["P", "1b", 0.5, 0.5, 0.1085], ["P", "1b", 0.5, 0.5, 0.8819]], "relaxed_in": "r²SCAN", "starting_structure": "a calculated one, made by putting other elements into a structure from the Materials Project or the Crystallography Open Database and relaxing it with the learned potential PET-OMat"}, "values": {"mean_charges_e": {"La": 1.62, "Pd": -0.33, "Ge": -0.06, "P": -0.62}, "charges_of_unlike_sites_e": {"Pd1": -0.26, "Pd2": -0.4, "P1": -0.79, "P2": -0.56, "P3": -0.49}, "mean_basin_volumes_Å3": {"La": 20.5, "Pd": 17.6, "Ge": 17.0, "P": 17.6}}, "ground_state": {"method": "r²SCAN", "program": "our DFT code", "energy_above_hull_meV_per_atom": 31, "magnetic_order": "none"}, "run_times": {"this_property": ["Our DFT code, r²SCAN single point with Bader charges (10 atoms, 486 k-points): 45 s on 4 vCPUs (AMD EPYC)."]}}